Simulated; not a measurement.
{"formula": "ZrTi2Al", "space_group": "Cmcm", "property": "relaxed structure and formation energy", "method": {"name": "r²SCAN", "program": "dft", "known_error": "On alloys and other crystals with few anions or none in our tests, it missed measured formation enthalpies by 0.05 eV per atom and volumes by 1.5% on average. Its competing phases and elements may have used any of our builds. Put on one zero, their energies agreed within 0.13 meV per atom in nine of ten, but about one magnetic run in fifty ended in another state."}, "notes": ["A learned potential took the relaxation's first steps, and DFT finished it. No distortion of lower symmetry was looked for, except any that an order of spins or orbitals brings, so the crystal may be unstable against one.", "The hull is built from a list of measured and predicted phases of these elements, in the same method. Most of those were relaxed by a learned potential and then loosely by DFT, which in a few left the potential's cell as it was.", "In our tests the cohesive energies of 22 transition metals missed by 0.4 eV per atom on average, and a compound carries its elements' errors in proportion.", "The states at the Fermi level are averaged over about 0.1 eV.", "The formation energy is relative to ω-Zr (lower in r²SCAN than its usual form), ω-Ti (lower in r²SCAN than its usual form) and fcc Al."], "caution": "Some of these results are doubtful; see the notes after them.", "values": {"formation_energy_eV_per_atom": -0.278, "energy_above_hull_meV_per_atom": 23, "cohesive_energy_eV_per_atom": 4.94, "band_gap_eV": 0.0, "states_at_fermi_level_per_eV_per_atom": 0.44, "unenhanced_sommerfeld_coefficient_mJ_per_K2_per_mol_of_atoms": 1.04, "density_g_per_cm3": 4.88, "volume_Å3_per_atom": 18.22, "magnetic_order": "antiferromagnetic", "kind_of_order_is_decided_in_this_method": true, "net_moment_μB_per_formula_unit": 0.0, "dimensions_of_bonding": 3, "is_polar": false, "nearest_neighbours_Å": {"Ti–Ti": 2.76, "Ti–Al": 2.87, "Zr–Ti": 2.95}, "neighbours": {"Zr": "8 Ti (2 at 2.95, 2 at 2.99 and 4 at 3.00 Å) and 4 Al (2 at 2.95 and 2 at 2.97 Å) [anticuboctahedron]", "Ti": "4 Ti (1 at 2.76, 2 at 2.91 and 1 at 3.19 Å), 4 Al (1 at 2.87, 2 at 2.89 and 1 at 3.05 Å) and 4 Zr (1 at 2.95, 1 at 2.99 and 2 at 3.00 Å) [anticuboctahedron]", "Al": "8 Ti (2 at 2.87, 4 at 2.89 and 2 at 3.05 Å) and 4 Zr (2 at 2.95 and 2 at 2.97 Å) [anticuboctahedron]"}, "lowest_mixture_of_other_formulas": [{"formula": "Ti3Al", "space_group": "P6_3/mmc", "share_of_atoms": 0.667, "formation_energy_eV_per_atom": -0.296, "structure_is_from": "the Materials Project"}, {"formula": "Zr3Al", "space_group": "Pm-3m", "share_of_atoms": 0.333, "formation_energy_eV_per_atom": -0.309, "structure_is_from": "the Materials Project"}], "energy_above_that_mixture_meV_per_atom": 23}, "structure": {"cell": {"a": 5.947, "b": 10.254, "c": 4.78}, "sites": [["Zr", "4c", 0, 0.1655, 0.25], ["Ti", "8g", 0.2318, 0.4194, 0.25], ["Al", "4c", 0, 0.6654, 0.25]], "relaxed_in": "r²SCAN", "before_relaxation": {"source": "a calculated one from the Open Quantum Materials Database", "space_group": "Cmcm", "cell": {"a": 5.965, "b": 10.164, "c": 4.775}, "sites": [["Zr", "4c", 0, 0.1636, 0.25], ["Ti", "8g", 0.232, 0.4181, 0.25], ["Al", "4c", 0, 0.6654, 0.25]]}}, "notes_on_the_results": {"notes": ["Learned potentials relaxed some other structures of this formula and put them higher, and DFT didn't calculate them, so one may still be lower. The nearest is in space group Amm2, and is estimated to lie about 25 meV per atom higher.", "The relaxed crystal is itself among the listed phases, one from OQMD.", "Only some starts reach its moments, and DFT often gives such a metal moments that the real one lacks, so this one's may not be real."]}, "run_times": {"relaxation_and_ground_state": ["The learned potential PET-MAD, first guess at the structure, which DFT may not use (8 atoms): 15 s on 4 vCPUs (AMD EPYC).", "r²SCAN single point, 13 runs (8 atoms): from 9 s (252 k-points, light settings) to 39 s (252 k-points, spin-polarised, light settings) on 4 vCPUs (AMD EPYC), summing to 3.8 min.", "r²SCAN single point, 9 runs (spin-polarised): from 8 s to 33 s (both of those: 16 atoms, 126 k-points, light settings) on 16 vCPUs, summing to 2.4 min.", "r²SCAN relaxation, 3 runs (8 atoms): from 10 s (280 k-points, 6 steps) to 27 s (256 k-points, spin-polarised, 6 steps) on 16 vCPUs (AMD EPYC), summing to 47 s.", "r²SCAN single point with band energies (8 atoms, 672 k-points, bands at 266 k-points, spin-polarised): 27 s on 16 vCPUs (AMD EPYC).", "Together these used 75 vCPU-minutes."]}}